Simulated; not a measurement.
{"what": "One Ar atom of 50 eV hits fluorinated monoclinic HfO₂(-111), with 18.3 F per nm², at 30° from the normal, as an ion from a plasma would", "aimed_at": "point 1 of an evenly scattered sequence, travelling at 198° from the x axis", "series": "Other records change one of the energy, the projectile, the angle, the aim and the surface.", "method": "Born–Oppenheimer dynamics on r²SCAN forces from plane-wave PAW DFT in VASP, at a cutoff of 400 eV, with the PAW files F_GW_new, Hf_sv_GW, O_GW_new and Ar_GW, the Γ point, Gaussian smearing of 0.08 eV and no dipole correction. Our script moved the atoms by velocity Verlet, with a varying time step. The slab was relaxed in r²SCAN, to forces of 0.04 eV/Å, and starts at rest, with no thermal or zero-point motion. The Ar arrives as a neutral atom with 50 eV far from the surface, and stands for an ion that has been neutralised on its way in. The atoms at the slab's back are on weak springs, with friction and a mass of at least 16 daltons, so that they take up the shock as a deep solid would. Atoms over 4.6 Å to the side of the first contact have a weaker friction, which takes up what would have spread sideways, unless the projectile has touched them or they're off their sites. Spin-polarised states are tried as atoms come loose. They're also tried every 70 steps while a bond is broken. From 76 fs on, up to 32 more trials come every four steps while a recoil of B, C, N, O, S, Se, Mo or W that has been torn from its bonds has no moment, or has come back with a high spin (when a lower one is tried), and up to 20 of them every ten steps while a bond is broken and there's no spin. A torn recoil counts as loose. If a trial's state is lower, and the atom or group that gains the moment is loose, that gets the difference back as motion, having been pulled back by too high a state. Otherwise the difference is lost. Whatever comes clear of the slab is taken out of the cell, and its energy is corrected for the rest of its way by calculating it and the slab apart. The run ends 60 fs after the last atom had 1 eV or was on its way out, or at a limit of time or steps. It goes on for up to 510 fs after the hardest collision while a halogen, or a projectile heavier than He, is driven in and most of the energy is potential, since it may then rebound. If a bond has changed, an atom other than H is over 2 Å from its place, or the slab has gained or lost an atom, it's then relaxed with its back held, which is a sudden quench.", "surface": "The slab was cut from the bulk crystal, with 3 trilayers, of which the lowest is held. Some of the top layer's O were each exchanged for two F, at places that were sought with the learned potential PET-MAD and ranked in r²SCAN+rVV10. That layer is an oxyfluoride, with about a quarter of the F below the surface. Its back has the same ending, which is held too. The cell is Hf₃₆O₄₈F₄₈, over 131 Å², and 10.8 Å thick. Here only 45 atoms count as its back, and the rest are free.", "known_errors": "This is one trajectory, and no yield or mean. The first collision changes smoothly with the aim and the energy, but what leaves and what damage stays can change wholly with a shift of a few tenths of an Å, as a real surface's vibrations would bring. The surface is undamaged, where one under a plasma is soon disordered. The electrons stay in their ground state, so an ion's neutralisation energy and any heating of the electrons are left out. Along the part of its path that lies no more than 1 Å outside the slab, Lindhard and Scharff's formula puts the projectile's loss to them at 4.8 eV (10% of its energy), which is only a rough guide for so slow an atom, and ignores the slab's gap, which should lessen it. The usual cells' sizes and frictions were tested with the learned potential NEP89 and a ZBL repulsion, on 780 impacts of Ar at 25 to 75 eV on 13 surfaces, against cells of about 800 to 1,500 atoms, which for the amorphous ones were wider but no deeper. The projectile's fate was the same in 97%, and the energy that it kept differed by a mean 0.4% of the impact's. Where either cell lost an atom off its top, both lost as many in about 70%. The counts of broken bonds differed by 28% of their mean. This sort of impact hasn't been checked against measurements.", "depths": "Depths count down from the host's top, which is the highest atom of its own elements in the slab at rest, outside any loose molecule, and are negative above that. Bonds are judged by distance.", "first_atoms_near_the_line_of_flight_in_r²SCAN": [{"atom": "F", "depth_Å": -0.96, "off_the_line_by_Å": 1.72, "bonded_to": "2 Hf", "its_shortest_bond_Å": 2.0, "Bader_charge_e": -0.71}, {"atom": "Hf", "depth_Å": 0.48, "off_the_line_by_Å": 1.09, "bonded_to": "3 O and 4 F", "its_shortest_bond_Å": 1.96, "Bader_charge_e": 2.69}, {"atom": "O", "depth_Å": 0.09, "off_the_line_by_Å": 1.88, "bonded_to": "3 Hf", "its_shortest_bond_Å": 1.96, "Bader_charge_e": -1.25}, {"atom": "F", "depth_Å": -0.33, "off_the_line_by_Å": 1.53, "bonded_to": "3 Hf", "its_shortest_bond_Å": 2.05, "Bader_charge_e": -0.75}], "outcome_in_r²SCAN": "The Ar is reflected, and keeps 3.53 eV (7.1% of its energy). Knocked off the top: F. Once relaxed, atoms of the slab that have moved by over 1 Å: 7 F (the deepest began 0.7 Å beneath the host's top), of which 6 took a like atom's place. The furthest move is 4.35 Å. Bonds between its remaining atoms that are broken: 9 Hf–F. New ones: 6 Hf–F (2.02 to 2.38 Å).", "the_trajectory_in_r²SCAN": {"fs": 538, "steps": 230, "the_projectile's_greatest_depth_Å": -0.59, "its_closest_approaches_Å": {"F": 1.6, "Hf": 1.68, "O": 1.95}, "falls_to_a_lower_electronic_state": ["0.04 eV at 74 fs, of which 0.04 went back into motion"], "what_came_clear": [{"what": "F", "through": "the top", "clear_after_fs": 89, "from_depths_Å": [-1.2], "kinetic_energy_far_away_eV": 2.46, "degrees_from_the_normal": 44, "cost_of_the_rest_of_its_way_when_taken_out_eV": 0.68}, {"what": "Ar", "through": "the top", "clear_after_fs": 146, "kinetic_energy_far_away_eV": 3.53, "degrees_from_the_normal": 24, "turned_by_degrees": 172, "cost_of_the_rest_of_its_way_when_taken_out_eV": 0.04}], "greatest_kinetic_energy_of_one_of_the_slab's_atoms_eV": {"O": {"in_the_trajectory": 1.73, "from_a_head-on_collision_of_two_free_atoms": 40.84}, "Hf": {"in_the_trajectory": 3.68, "from_a_head-on_collision_of_two_free_atoms": 29.89}, "F": {"in_the_trajectory": 10.27, "from_a_head-on_collision_of_two_free_atoms": 43.68}}, "where_the_energy_is_at_the_end_eV": {"the_motion_of_all_that_left": 5.99, "the_motion_of_all_that_stayed": 7.8, "potential_energy": 18.63, "taken_up_by_friction": 18.36, "lost_in_changes_of_electronic_state": 0.0, "lost_by_the_total's_error": -0.77}, "some_steps": {"columns": ["fs", "the projectile's depth, Å", "its kinetic energy, eV", "its nearest atom, Å", "the slab's kinetic energy, eV", "the potential energy, eV"], "rows": [[0.8, -3.99, 50.02, "F 3.24", 0.0, -0.02], [5.0, -3.42, 49.95, "F 2.71", 0.0, 0.06], [9.2, -2.86, 49.37, "F 2.26", 0.01, 0.63], [13.4, -2.3, 47.54, "F 1.95", 0.19, 2.29], [17.8, -1.76, 45.03, "F 1.92", 1.1, 3.88], [22.3, -1.25, 37.59, "Hf 1.82", 2.1, 10.3], [25.3, -0.99, 30.12, "Hf 1.69", 2.98, 16.99], [27.5, -0.86, 28.1, "Hf 1.71", 4.22, 17.73], [39.3, -0.63, 18.86, "F 1.73", 16.91, 14.23], [56.3, -0.65, 6.99, "F 1.90", 24.04, 18.84], [104.3, -2.07, 3.67, "O 3.15", 12.75, 29.38], [133.6, -3.2, 3.59, "F 3.67", 14.74, 26.2], [173.8, null, null, null, 13.67, 25.61], [507.9, null, null, null, 7.61, 19.64]]}}, "the_hardest_collision": {"about": "The step with the greatest force on the projectile, before anything had left. Its potential energy counts from the slab at rest and the projectile far away, and is a single point in each method on r²SCAN's structures.", "fs": 25.3, "depth_Å": -0.99, "nearest_atom": "Hf", "distance_Å": 1.69, "r²SCAN_force_eV_per_Å": 49.9, "the_projectile's_kinetic_energy_eV": 30.12, "potential_energy_eV": {"r²SCAN": 16.98, "r²SCAN+rVV10": 16.76, "PBEsol": 16.16, "RPBE": 18.04}, "the_methods'_spread": "1.88 eV, which is 4% of the impact's energy", "potential_energy_in_tests_eV": {"r²SCAN with more k-points": 16.99}}, "afterwards": {"about": "The slab was relaxed in r²SCAN to forces of 0.04 eV/Å, which can leave a few tenths of an eV of strain. The lasting energy is that of this slab, and of each atom or group that was taken out, relaxed and at rest, over the untouched slab's and the free projectile's. The other methods' are single points on r²SCAN's structures. Each atom's places are those of its periodic image that began nearest the first contact, which needn't be the one that was pushed.", "lasting_energy_eV (negative is downhill)": {"r²SCAN": 6.79, "r²SCAN+rVV10": 6.93, "PBEsol": 6.88, "RPBE": 6.1}, "methods_on_its_sign": "they agree", "starting_places_with_no_like_atom_within_1_Å": "2 F", "net_moment_before_and_after_μB": [0.0, 1.0], "the_furthest_moves_of_over_1_Å": ["F from -5.19 -1.84 0.64 to -9.25 -3.37 0.97", "F from 1.84 -3.21 1.19 to 3.25 -0.90 0.98", "F from -5.64 0.92 -0.72 to -3.75 0.63 1.17", "F from 3.97 1.53 0.33 to 6.26 1.08 -0.47", "F from 2.80 -0.61 0.89 to 3.93 1.38 0.29", "F from 5.25 -0.15 1.78 to 6.52 -1.56 0.71", "F from 0.22 -1.12 0.96 to -0.57 -0.80 1.54"]}, "starting_structure": {"about": "36 atoms at and beneath the first contact, relaxed in r²SCAN. All places are in Cartesian Å, with x and y from the aim, and z from the host's top. The line of flight crosses x = y = 0 at z = 3.78.", "cell": [[11.87, 0.0, 0.0], [-4.945, 11.033, 0.0], [0.0, 0.0, 24.8]], "r²SCAN_gap_on_these_k-points_eV": 5.22, "atoms": ["F -0.35 3.53 1.78", "F -1.01 -3.82 1.78", "F -3.76 0.47 1.19", "F 1.84 -3.21 1.19", "F 0.22 -1.12 0.96", "F 2.80 -0.61 0.89", "F -2.80 3.07 0.89", "F 1.07 1.84 0.64", "F -5.19 -1.84 0.64", "F -2.29 -2.15 0.33", "F 3.97 1.53 0.33", "Hf -0.69 3.01 0.00", "Hf -1.35 -4.34 0.00", "O -1.52 1.18 -0.09", "Hf 1.99 -2.06 -0.30", "Hf -3.61 1.62 -0.29", "Hf -1.10 -0.69 -0.48", "F -0.04 -2.76 -0.73", "Hf 2.21 1.47 -0.98", "Hf -4.06 -2.20 -0.98", "F 0.90 -0.24 -1.08", "O -3.17 -0.35 -1.21", "O 3.35 -0.26 -1.43", "O -2.25 3.42 -1.43", "O -2.91 -3.94 -1.43", "O 0.46 2.26 -1.71", "O -1.10 -1.10 -2.42", "O 1.71 -2.06 -2.73", "O -3.90 1.61 -2.73", "O 2.50 1.56 -3.08", "O -3.77 -2.12 -3.07", "Hf -2.79 -0.16 -3.35", "O -1.51 1.39 -3.54", "Hf 0.44 2.02 -3.77", "Hf -0.03 -2.00 -3.97", "O 0.94 -0.04 -4.25"]}, "run_times": ["r²SCAN relaxation in VASP (132 atoms): 1,731 s on 32 vCPUs (AMD EPYC).", "single points of a free atom or molecule in VASP, in several spin states (r²SCAN), 2 runs (1 atoms): 32 to 80 s each on 16 vCPUs (AMD EPYC).", "a leg of a r²SCAN trajectory in VASP, 9 runs (133 atoms): 3,554 to 12,232 s each on 32 vCPUs (AMD EPYC, Intel Xeon).", "single points in VASP (r²SCAN, r²SCAN+rVV10, PBEsol, RPBE), 3 runs (131 to 133 atoms): 383 to 730 s each on 32 vCPUs (AMD EPYC, Intel Xeon).", "single points of a free atom or molecule in VASP, in several spin states (r²SCAN, r²SCAN+rVV10, PBEsol, RPBE), 2 runs (1 atoms): 54 to 267 s each on 16 vCPUs (AMD EPYC).", "r²SCAN relaxation in VASP, after an impact, 2 runs (131 atoms): 1,898 to 10,473 s each on 32 vCPUs (AMD EPYC, Intel Xeon).", "r²SCAN single point in VASP, with Bader's charges by critic2 (132 atoms): 262 s on 32 vCPUs (AMD EPYC).", "single point in VASP (r²SCAN), 2 runs (132 to 133 atoms): 628 to 633 s each on 32 vCPUs (AMD EPYC, Intel Xeon)."]}